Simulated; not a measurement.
{"formula": "BaGdCuSe3", "space_group": "Cmcm", "property": "altermagnetism and spin splitting", "method": {"name": "r²SCAN+rVV10", "program": "dft", "known_error": "Its classing of a given order agreed with a second analysis for all 137 antiferromagnets in our tests, so it is as sure as the calculated order and structure."}, "notes": ["The remaining notes are on the crystal's structure and ground state.", "The gap in r²SCAN+rVV10 is typically 20 to 30% too narrow, by our tests.", "r²SCAN+rVV10 can choose the wrong magnetic order, or give one to a crystal that really has none."], "caution": "Some of these results are doubtful; see the notes after them.", "structure": {"cell": {"a": 4.17, "b": 13.912, "c": 10.673}, "sites": [["Ba", "4c", 0, 0.2541, 0.25], ["Gd", "4a", 0, 0, 0], ["Cu", "4c", 0, 0.5328, 0.25], ["Se", "4c", 0, 0.9319, 0.25], ["Se", "8f", 0, 0.3641, 0.5638]], "relaxed_in": "r²SCAN+rVV10", "starting_structure": "a measured one from the Crystallography Open Database"}, "values": {"is_altermagnet": false, "largest_spin_moment_within_a_sphere_μB": 6.97, "best_other_order_less_best_altermagnet_meV_per_magnetic_atom": -0.4}, "ground_state": {"method": "r²SCAN+rVV10", "program": "dft", "energy_above_hull_meV_per_atom": 0, "magnetic_order": "antiferromagnetic"}, "notes_on_the_results": {"notes": ["In the calculated order, spins are opposed in all of the Gd–Gd pairs at 4.17 Å and in all at 5.34 Å. The real crystal's pattern can be another.", "It isn't an altermagnet, since a translation takes one spin's atoms to the other's, which makes the two spins' bands the same at every k-point. Of the orders that were searched, the best altermagnet lies within 0.5 meV per Gd of it, which is too close to rank. That compares the best order of each sort on the structure and k-points of the search's rougher runs, and so leaves out what each gains by relaxing."]}}